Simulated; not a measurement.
{"property": "migration barrier of a dopant or an impurity", "host": "HfSiO4", "host_structure": "zircon-type", "guest": "Ga", "defect": "interstitial Ga", "charge": 1, "unpaired_electrons": 0, "choice_of_charge": "A rough first look in r²SCAN tried the charges +3 and +1. This one was taken as the lowest of those over part of the gap. It needn't be the stable one at a given Fermi level.", "definition": "The highest point of the lowest path that was found on which the guest can travel without end in at least one direction, counted from the defect's lowest form (a form is a relaxed local minimum), at a fixed charge and spin. As for diffusion in equilibrium, the path needn't pass through that form, though a guest that starts there has to get out of it first. The guest may take a host atom's site while that atom stays beside it (within 3.3 Å for the lowest form, unless the path has a lower one, and about 4.7 Å on the way, or 0.3 Å more in the larger cell). It leaves out the energy to form the defect, and any trapping at others.", "method": "Plane-wave PAW DFT in our DFT code, on the host's r²SCAN lattice, with the supercell fixed and all atoms free. Forms were relaxed from many starts and joined by climbing-image elastic bands, in r²SCAN at 420 eV, in 96 sites with one mean-value k-point. The search then went on from its low forms and hops in 324 sites with the Γ point. In all it took 87 relaxations and 67 bands in r²SCAN. r²SCAN's barrier is from single points on the deciding structures, at 520 eV with one mean-value k-point. HSE06's adds to each of those the change from r²SCAN to HSE06 in the 96-site cell, where both relaxed the forms and the bands. HSE06 had no search of its own. The barrier has no spin polarisation. Single points at 420 eV, with the searches' k-points, then tested the lowest form and the highest saddle against r²SCAN's triplet and, if that lay under 2.5 eV above, against a start with opposite spins. Warnings about magnetism can come from those. A charged cell has a uniform background, and no correction, which would nearly cancel in a barrier. There is no zero-point, thermal, spin–orbit or added dispersion term.", "known_errors": "Against measured barriers of interstitials, r²SCAN missed 13 in covalent semiconductors, mostly silicon, by 0.11 eV on average (at worst 0.75 too low); 5 of H, Li and He in TiO₂, SnO₂ and In₂O₃ by 0.42 eV on average (at worst 1.15 too low); and 10 loosely measured ones, most in nitrides, by 0.43 eV on average (at worst 1.15 too low). HSE06 did about as well. None was of a halogen or in HfO₂, ZrO₂ or Al₂O₃, and a measured barrier can include trapping or be along a harder direction. The search can miss a lower form or path. A second one, with other random starts and twice the effort, moved 3 of 97 barriers by over 0.1 eV. VASP, on the same structures, came within 0.02 eV of 18 r²SCAN barriers of closed-shell defects in hosts with a gap, on average, and 0.11 at worst.", "migration_barrier_eV": {"r2SCAN": 0.13, "HSE06": 0.13}, "r2SCAN_barrier_is_for_travel": "along [0 0 1]", "directions": {"about": "These are r²SCAN's as relaxed, and those by extent count from form A. Directions and planes are in the conventional cell, and stand for their equivalents, which together may span more dimensions than one path does. All but the lowest had a lighter search, and so are upper bounds.", "r2SCAN_barriers_by_extent_of_travel_eV": {"along [0 0 1]": 0.13, "in all three dimensions": 1.87}}, "path": {"about": "Structures and energies here are r²SCAN's as relaxed, before the final single points, and energies count from form A. A letter stands for all of a form's copies by symmetry, and a hop may be taken either way. Up to five of the lowest forms are listed, with those on the path. Other atoms than those named may lie well off their sites.", "forms": {"A": {"r2SCAN_energy_eV": 0.0, "is": "Ga between the sites. Nearest to the guest are 4 O at 2.06 to 2.10 Å and 2 Si at 2.56 Å."}, "B": {"r2SCAN_energy_eV": 0.19, "is": "Ga 0.7 Å from a site of Hf, with a displaced Hf atom 2.5 Å from it. Nearest to the guest are 2 O at 1.84 Å and 2 O at 2.19 to 2.20 Å."}, "C": {"r2SCAN_energy_eV": 0.37, "is": "Ga between the sites. Nearest to the guest are 3 O at 1.88 to 1.97 Å and 1 Si at 2.20 Å."}, "D": {"r2SCAN_energy_eV": 0.61, "is": "Ga between the sites. Nearest to the guest are 4 O at 1.75 to 1.89 Å."}}, "hops": [{"hop": 1, "between": ["A", "A"], "largest_moves": "Ga by 1.5 Å", "r2SCAN_energies_along_it_eV": [0.0, 0.08, 0.13, 0.08, 0.0], "is_the_highest": true}], "a_sequence_of_hops_that_repeats": [1], "at_the_highest_saddle": "Nearest to the guest are 2 O at 1.99 Å and 2 O at 2.29 Å."}, "r2SCAN_as_relaxed_by_sites_in_the_supercell_eV": {"96": 0.14, "324": 0.13, "96, for the larger cell's form and saddle": 0.14}, "structures": {"about": "The cells are the host's r²SCAN ones. The atoms are those within 4.5 Å of the guest, in Å from it, as r²SCAN relaxed them. The saddle needn't lie beside the lowest form.", "space_group": "I4_1/amd (141)", "conventional_cell_ang": [[6.582, 0.0, 0.0], [0.0, 6.582, 0.0], [0.0, 0.0, 5.971]], "supercell_ang": [[-9.872, 9.872, 8.957], [9.872, -9.872, 8.957], [9.872, 9.872, -8.957]], "lowest_form": ["Ga 0.00 0.00 0.00", "O 1.99 -0.40 0.33", "O -1.99 -0.40 -0.33", "O 0.39 -1.39 -1.52", "O -0.40 -1.39 1.52", "Si 1.83 -1.63 -0.74", "Si -1.83 -1.63 0.75", "O 0.44 2.27 -1.27", "O -0.44 2.27 1.27", "Hf -1.65 1.97 -0.74", "Hf 1.65 1.97 0.74", "O -1.58 0.62 -2.59", "O 1.58 0.62 2.59", "Hf -1.74 -1.51 -2.26", "Hf 1.73 -1.51 2.26", "O 1.77 -2.79 0.35", "O -1.77 -2.79 -0.35", "Si 1.66 1.93 -2.26", "Si -1.66 1.93 2.27", "O 2.85 1.84 -1.16", "O -2.85 1.84 1.16", "O 1.61 0.63 -3.26", "O -1.61 0.63 3.26", "O 2.89 -1.57 -1.93", "O -2.89 -1.57 1.93", "O -3.72 1.84 -1.15", "O 3.72 1.84 1.16", "O 1.69 3.99 0.36", "O -1.69 3.99 -0.36", "O -0.42 -1.46 -4.08", "O 0.42 -1.46 4.09", "Hf 1.69 -1.43 -3.78", "Hf -1.69 -1.43 3.79", "O -1.71 3.07 -2.67", "O 1.71 3.07 2.67", "Si -1.63 1.82 -3.71", "Si 1.63 1.82 3.71", "O -3.77 -1.51 -1.87", "O 3.77 -1.51 1.87"], "highest_saddle": ["Ga 0.00 0.00 0.00", "O -1.69 -0.43 0.96", "O -0.43 -1.69 -0.97", "O -0.51 2.18 -0.45", "O 2.18 -0.51 0.44", "Si -1.78 -1.78 0.00", "Hf 1.78 1.78 0.00", "O 0.45 1.78 1.92", "O 1.77 0.45 -1.93", "Si 1.84 -1.69 1.50", "Si -1.69 1.84 -1.51", "Hf -1.67 1.87 1.51", "Hf 1.86 -1.67 -1.52", "O 0.50 -1.55 2.44", "O -1.55 0.50 -2.45", "O 1.73 -2.87 0.40", "O -2.88 1.74 -0.41", "O -1.70 -2.88 1.13", "O -2.88 -1.70 -1.14", "O -1.59 0.50 3.34", "O 0.49 -1.59 -3.35", "Hf -1.58 -1.61 3.01", "Hf -1.61 -1.58 -3.02", "Si 1.68 1.72 2.98", "Si 1.71 1.68 -2.99", "O 2.90 1.74 1.91", "O 1.74 2.91 -1.91", "O 1.69 3.82 0.41", "O 3.82 1.69 -0.41", "O 2.95 -1.73 2.66", "O -1.73 2.96 -2.67", "O -1.68 3.87 1.13", "O 3.87 -1.68 -1.14", "O 1.70 0.48 4.03", "O 0.47 1.71 -4.04", "O -3.69 1.71 1.92"]}, "warnings_in_any_run_including_those_set_aside": {"cutoff_below_recommended": "The cutoff of 420 eV is below the recommended 500 eV.", "changed_orbitals": "An atom's p, d or f electrons moved to other orbitals or atoms between two SCF runs.", "neb_end_point": "The first end point is at least 0.047 eV higher than another geometry on the same side of the energy maximum, so the barrier from this end point is underestimated.", "lost_moment": "An atom or the cell lost its initial magnetic moment."}, "run_times": ["a first look at one charge, with several r²SCAN relaxations side by side, in our DFT code (97 atoms): 276 s on 16 vCPUs (AMD EPYC).", "a stretch of the search, which is many r²SCAN relaxations and elastic bands, in our DFT code, 3 runs (97 to 325 atoms): 4,734 to 6,404 s each on 16 vCPUs (AMD EPYC).", "r²SCAN single point, in our DFT code, 2 runs (97 atoms): 25 to 26 s each on 16 vCPUs (AMD EPYC).", "r²SCAN single point, at the higher cutoff and on the finer mesh, in our DFT code, 3 runs (325 atoms): 140 to 182 s each on 16 vCPUs (AMD EPYC).", "relaxations in r²SCAN and then in HSE06, in our DFT code, 2 runs (97 atoms): 106 to 107 s each on 16 vCPUs (AMD EPYC).", "elastic bands in r²SCAN and then in HSE06, with their ends' relaxations, in our DFT code (97 atoms): 636 s on 16 vCPUs (AMD EPYC).", "HSE06 single point, in our DFT code (97 atoms): 77 s on 16 vCPUs (AMD EPYC).", "r²SCAN single points that test a closed shell against spin-polarised states, in our DFT code (325 atoms): 546 s on 16 vCPUs (AMD EPYC).", "r²SCAN and HSE06 single points that test a closed shell against spin-polarised states, in our DFT code, 2 runs (97 atoms): 259 to 272 s each on 16 vCPUs (AMD EPYC)."]}